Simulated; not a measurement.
{"formula": "WRh4Pt4", "space_group": "I4/mmm", "property": "relaxed structure and formation energy", "method": {"name": "r²SCAN", "program": "our DFT code", "known_error": "On alloys and other crystals with few anions or none in our tests, it missed measured formation enthalpies by 0.05 eV per atom and volumes by 1.5% on average. Its competing phases and elements may have used any of our builds. Put on one zero, their energies agreed within 0.13 meV per atom in nine of ten, but about one magnetic run in fifty ended in another state."}, "notes": ["A learned potential took the relaxation's first steps, and DFT finished it. No distortion of lower symmetry was looked for, except any that an order of spins or orbitals brings, so the crystal may be unstable against one.", "The values with spin–orbit coupling rest on a further run, with no atom moved. All the others leave it out. In our tests on six compounds, our DFT code and VASP differed by 0.01 eV per atom on average in the coupling's effect on the formation energy.", "The hull is built from a list of measured and predicted phases of these elements, in the same method. Most of those were relaxed by a learned potential and then loosely by DFT, which in a few left the potential's cell as it was.", "In our tests the cohesive energies of 22 transition metals missed by 0.4 eV per atom on average, and a compound carries its elements' errors in proportion.", "The states at the Fermi level are averaged over about 0.1 eV.", "The formation energy is relative to bcc W, fcc Rh and fcc Pt.", "Our list of phases has no other structure of this formula, so none was compared."], "structure": {"cell": {"a": 8.197, "c": 3.898}, "sites": [["W", "2a", 0, 0, 0], ["Rh", "8i", 0.3311, 0, 0], ["Pt", "8h", 0.3363, 0.3363, 0]], "relaxed_in": "r²SCAN", "before_relaxation": {"source": "a guess, made by putting other elements into another crystal's structure, and relaxing or resizing it with learned potentials", "space_group": "I4/mmm", "cell": {"a": 8.201, "c": 3.909}, "sites": [["W", "2a", 0, 0, 0], ["Rh", "8i", 0.3299, 0, 0], ["Pt", "8h", 0.3363, 0.3363, 0]]}}, "values": {"formation_energy_eV_per_atom": -0.208, "energy_above_hull_meV_per_atom": 5, "cohesive_energy_eV_per_atom": 6.04, "band_gap_eV": 0.0, "states_at_fermi_level_per_eV_per_atom": 0.92, "unenhanced_sommerfeld_coefficient_mJ_per_K2_per_mol_of_atoms": 2.16, "density_g_per_cm3": 17.45, "volume_Å3_per_atom": 14.55, "magnetic_order": "none", "formation_energy_with_spin_orbit_eV_per_atom": -0.198, "band_gap_with_spin_orbit_eV": 0.0, "states_at_fermi_level_with_spin_orbit_per_eV_per_atom": 0.94, "dimensions_of_bonding": 3, "is_polar": false, "nearest_neighbours_Å": {"Pt–Pt": 2.68, "W–Rh": 2.71}, "neighbours": {"W": "4 Rh at 2.71 Å and 8 Pt at 2.72 Å [cuboctahedron]", "Rh": "1 W at 2.71 Å, 6 Pt (4 at 2.74 and 2 at 2.76 Å) and 5 Rh (4 at 2.76 and 1 at 2.77 Å) [cuboctahedron]", "Pt": "4 Pt (2 at 2.68 and 2 at 2.79 Å), 2 W at 2.72 Å and 6 Rh (4 at 2.74 and 2 at 2.76 Å) [cuboctahedron]"}, "shortest_distances_of_other_pairs_Å": {"W–W": 3.9}, "lowest_mixture_of_other_formulas": [{"formula": "WRh2Pt6", "space_group": "P4_2/mnm", "share_of_atoms": 0.5, "formation_energy_eV_per_atom": -0.237, "structure_is_by_analogy": true}, {"formula": "WRh5Pt2", "space_group": "I4/mmm", "share_of_atoms": 0.444, "formation_energy_eV_per_atom": -0.213, "structure_is_by_analogy": true}, {"formula": "Rh", "share_of_atoms": 0.056}], "energy_above_that_mixture_meV_per_atom": 5}, "notes_on_the_results": {"notes": ["The relaxed crystal is itself among the listed phases, one built by analogy with a form of WPd₄Pt₄.", "No lower state came from starting with parallel or opposed spins."]}, "run_times": {"relaxation_and_ground_state": ["The learned potential PET-MAD, first guess at the structure, which DFT may not use (9 atoms): 11 s on 4 vCPUs (AMD EPYC).", "Our DFT code, r²SCAN single point, 12 runs (9 atoms): from 10 s (320 k-points, light settings) to 32 s (320 k-points, spin-polarised, light settings) on 4 vCPUs (AMD EPYC), summing to 3.4 min.", "Our DFT code, r²SCAN single point, 6 runs (spin-polarised, light settings): from 9 s (18 atoms, 160 k-points) to 31 s (18 atoms, 180 k-points) on 16 vCPUs (AMD EPYC), summing to 89 s.", "Our DFT code, r²SCAN relaxation (9 atoms, 320 k-points, 6 steps): 23 s on 4 vCPUs (AMD EPYC).", "Our DFT code, r²SCAN relaxation (9 atoms, 648 k-points, 3 steps): 10 s on 16 vCPUs (AMD EPYC).", "Our DFT code, r²SCAN single point with band energies (9 atoms, 320 k-points, bands at 159 k-points): 25 s on 4 vCPUs (AMD EPYC).", "Our DFT code, r²SCAN single point with density of states (9 atoms, 192 k-points, 1,536-point k-mesh for the density of states): 22 s on 4 vCPUs (AMD EPYC).", "Our DFT code, r²SCAN+SOC single point with density of states (9 atoms, 192 k-points, 1,536-point k-mesh for the density of states): 24 s on 16 vCPUs (AMD EPYC).", "Together these used 52 vCPU-minutes."]}}